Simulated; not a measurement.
{"formula": "Sr2InTaO6", "space_group": "P2_1/c", "property": "vacancy", "of": {"defect": "Sr vacancy", "charge": 0}, "method": {"name": "r²SCAN supercell, relaxed in a fixed cell", "program": "dft", "known_error": "In 25 pure metals the vacancy's energy was 0.3 eV from the measured one on average and up to 1.1 eV off, and five vacancies other than O's in compounds with a gap were 0.2 to 1.1 eV too low; no alloy or metallic compound was checked, and of magnetic compounds only two oxides, whose O vacancies were 0.3 and 0.9 eV too high."}, "notes": ["It is in a supercell of 80 atoms that repeats every 11.5 Å.", "In the compound the chemical potential of Sr is at most its element's, and wherever it is lower, the vacancy costs less by as much.", "Only the neutral defect was calculated, though in a crystal with a gap a charged one may cost less.", "The values leave out spin–orbit coupling.", "The remaining notes are on the crystal's structure and ground state.", "In a wide-gap oxide of Ti, V, Nb, Ta, Mo or W, the gap in r²SCAN is typically 0 to 15% below the measured edge of absorption, by our tests."], "caution": "Some of these results are doubtful; see the notes after them.", "structure": {"cell": {"a": 5.735, "b": 5.766, "c": 9.933, "beta": 125.19}, "sites": [["Sr", "4e", 0.2555, 0.0292, 0.7496], ["In", "2a", 0, 0, 0], ["Ta", "2d", 0.5, 0, 0.5], ["O", "4e", 0.1913, 0.0158, 0.2606], ["O", "4e", 0.2623, 0.7064, 0.0352], ["O", "4e", 0.3327, 0.2264, 0.0375]], "relaxed_in": "r²SCAN", "starting_structure": "a measured one from the Crystallography Open Database"}, "values": {"formation_energy_with_its_atom_put_in_its_element_eV": 9.97, "the_same_with_no_atom_moved_eV": 10.89, "element_as": "fcc Sr (space group Fm-3m, ferromagnetic in r²SCAN, unlike the real metal; the moments lower that metal by about 8 meV per Sr atom)", "change_of_net_moment_muB": 2.0}, "ground_state": {"method": "r²SCAN", "program": "dft", "energy_above_hull_meV_per_atom": 0, "magnetic_order": "none"}, "notes_on_the_results": {"notes": ["Those differ slightly, which adds to the error of any difference between the runs, and can by itself fail a check.", "Relaxing moves the nearest atoms: 8 O by 0.09 to 0.25 Å outwards.", "The crystal's gap in r²SCAN is 4.79 eV, and the vacancy leaves 2.0 empty states in it, about 0.4 eV above the valence band.", "Many real oxides, nitrides and halides trap a hole on one or two anions beside a cation's vacancy, and a functional without exact exchange tends to spread it. So such a vacancy's empty levels may lie much deeper in the gap, and nothing here shows that it is a shallow acceptor.", "A learned potential (PET-OMat) gave DFT its first guess, and found no other low minimum by pushing the atoms around this vacancy. Four further starting structures for DFT had a new bond between two of the vacancy's anions. Those gave no clearly lower form. Also relaxed: the same site from a starting structure with bonded anions, 0.08 eV higher (its largest move is O's 1.36 Å and its shortest new contact is O–O at 1.50 Å); the same site from a starting structure with bonded anions, 0.20 eV higher (its largest move is O's 1.24 Å and its shortest new contact is O–O at 1.50 Å); the same site from a starting structure with bonded anions, 0.35 eV higher (its largest move is O's 1.31 Å and its shortest new contact is O–O at 1.50 Å); the same site from a starting structure with bonded anions, 0.44 eV higher."]}, "run_times": {"this_property": ["The learned potential PET-OMat, relaxations of a supercell with a vacancy (79 atoms, 1 defect position): 68 s on 16 vCPUs (AMD EPYC).", "r²SCAN relaxation in a fixed cell, 7 runs (6 k-points): from 35 s (79 atoms, 5 steps) to 5.7 min (79 atoms, spin-polarised, 13 steps) on 16 vCPUs (Intel Xeon), summing to 12 min.", "r²SCAN single point, 14 runs (79 atoms): from 17 s (6 k-points, spin-polarised) to 2.2 min (16 k-points, spin-polarised) on 16 vCPUs, summing to 10 min.", "r²SCAN single point, 2 runs (20 atoms): 17 s (24 k-points) and 27 s (64 k-points) on 4 vCPUs (Intel Xeon).", "r²SCAN single point (79 atoms, 6 k-points, spin-polarised): 2.8 min on 16 vCPUs (Intel Xeon).", "Together these used 6.9 vCPU-hours.", "Its runs, timed or not, include those on the perfect crystal, but not any shared ones behind its element's energy."]}}